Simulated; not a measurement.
{"film": "amorphous In–Ga–Sn oxide (In:Ga:Sn = 1:1:1)", "defect": "one added H", "series": "Added H atoms in amorphous In–Ga–Sn oxide (In:Ga:Sn = 1:1:1), from site to site", "method": "Plane-wave PAW DFT in our DFT code, at the one k-point (¼, ¼, ¼) and at the film's own fixed lattice. r²SCAN found the structures, with the middle of a smooth cutoff at 330 eV in the searches and then at 540 eV. HSE06, DD-PBE0 and HISS are single points at those structures, at 510 eV. DD-PBE0 has 1/ε∞ = 0.269 of exact exchange, by the film's calculated ε∞, and HISS is a double range-separated hybrid. An even number of electrons was relaxed without spin, and then tested for a lower magnetic state in r²SCAN, but in the hybrids only at saddles with a narrow gap. \"HSE06, relaxed\" is no single point, but has each structure converged again in HSE06. At each charge DFT relaxed starting structures about the site, and for a full shell that stayed there a learned potential proposed more. The lowest form at the site was taken, which needn't be the lowest in the cell. Where hops were searched, it then settled, step by step, into any lower minimum that it reaches with its electrons kept, either over less than 0.2 eV or, if that minimum is no hop away, by a way no higher than its lowest hop. Values are for the settled form unless they say otherwise. H was searched throughout one sphere, of radius 3.5 Å about an O, so its forms lie at different places. At +1 it's a hydroxyl. At −1 it was searched as H⁻ on metal, and separately as a hydroxyl beside two electrons that metals trap within 4.2 Å of the H, and a level takes the lower of those in each method unless it says otherwise. That second search mostly began by drawing two metals together as the O between them made way, or by making room for a lone pair on any Sn, Sb or Ge. It had no learned potential, hops or settling, so how fast its form arises is unknown, and charge 0 wasn't started from it. A hop moves an O or H by over 1.5 Å to another site, or changes what an H is bonded to. It keeps any trapped electrons at every minimum and saddle on its way, and in r²SCAN has a barrier back of at least 0.15 eV. Its barrier is r²SCAN's highest saddle over the start, with no zero-point energy or correction for images. Where it has several, those within 0.1 eV of that one were tested too, and some lower ones, as where its prefactor is large. Its rate adds the waiting time over any of them that lengthens the wait by a quarter or more in some method. An untested one may still be the slowest. A rate is along that one way, and counts no time in any minimum but the start. A hop's end may fall further. A single hop may be undone, so these aren't the activation energies of diffusion. Climbing-image nudged elastic bands (NEBs) ran towards the likeliest neighbouring minima. A saddle was sought at each hump, and any that converged was relaxed down both sides, until saddles, or NEBs with no hump, joined the two ends, or a few rounds had run. The lowest hops found are given, with each sort of end in turn. Rates are from harmonic transition-state theory with quantum modes and no thermal expansion, times Skodje and Truhlar's tunnelling factor for a parabolic barrier. A prefactor is one saddle's rate divided by exp(−barrier/kT), so it includes the zero-point energy, which the barrier leaves out. Every method's rate has r²SCAN's prefactor, in which any other mode within 15 cm⁻¹ of zero counts as 15. The modes are the whole cell's, at the lower cutoff. Structures and charges are r²SCAN's. A metal counts as bonded to O and to H within 2.65 and 2.45 Å for In, 2.35 and 2.2 Å for Ga and 2.6 and 2.35 Å for Sn. A bond to O is broken or made if it passes that by 0.15 Å on both sides. Coordinates are in Å from the O, the vacant site, the H or the middle of two H.", "film's_making": "The film is modelled by 6 cubic and periodic cells of 152 atoms, with no surface and no hydrogen of their own. They're fully oxidised (In at +3, Ga at +3, Sn at +4), so no cation dopes them, and they have no carriers. A learned potential cooled each from a melt, at 30 K/ps from 1,900 to 700 K, at no pressure. Its cations began mixed at random, and cells so small can't show whether they would separate. r²SCAN relaxed the cells to zero pressure, though a cube keeps a shear stress, mostly of 1 to 2 GPa, and aged them: it put a vacancy (neutral, and +2) or a proton at each O, or a hydride beside each metal atom, relaxed, undid that and relaxed again, and kept forms that were over 0.04 eV lower with no O–O or metal–metal bond. A wider search can still find lower ones. A sputtered or ALD film isn't made so, and its structure may differ.", "known_errors": "A random sample of defects was repeated, across some tens of amorphous oxides of In or Sn with various other cations. At the same structures, 55 r²SCAN barriers differed in VASP by 0.04 eV (root mean square; 5% of their mean). Against the RPA at the same structures, 227 barriers differed by 14% of their mean in r²SCAN, 8% in HSE06, 7% in DD-PBE0 and 18% in HISS (root mean squares). On average r²SCAN's were 7% lower, and HISS's 7% higher. The following tests are of the same methods in amorphous In–Ga–Zn oxides, and not in this film. At 34 sites r²SCAN's search was repeated with twice the effort and another seed. Of their 50 lowest barriers, 37 stayed within 0.05 eV. The rest moved by a median of 24%, and three several-fold, mostly as the defect began in another form. At the full cutoff and with opposite finite differences, 12 hops' r²SCAN prefactors moved by 0.08 of a decade (root mean square; 20%), but the harmonic approximation itself wasn't tested. Converged again in cells eight times as large, in r²SCAN at the lower cutoff, 61 barriers moved by 0.10 eV (root mean square; 12% of their mean), and most where the defect rearranges the film widely. Nine more had saddles whose filled level lay over r²SCAN's conduction edge or within 0.3 eV of it, and at least four of those ionised. Even with their electrons kept at the defect, the nine fell by 25% on average (17% in HSE06 at those structures), and two by over 75%. ", "lab_check": "Nothing that this method gives for defects in this film has been checked against measurements. Against six measured amorphous oxides with Sn or Mg, HSE06's gaps were on average 31% too narrow, and HISS's and DD-PBE0's 12 and 15% off (root mean squares). What follows is of the same method in oxides of In, Ga and Zn alone. We found no measurement of single hops in a film, or of H⁻'s, so only H⁺'s long-range diffusion was tested. For H⁺ in crystalline In₂O₃, HSE06's diffusivity at 450 °C was 6 times the measured one, within our bar of 30 times, but its activation energy was 44% (0.21 eV) too high, which misses our bar of 25%. In amorphous InGaZnO₄, HSE06's diffusivity (a geometric mean of eight cells) was off from four measured ones by a factor of 12 (from the logarithms' root mean square), within the bar of 30, being about 12 times too low at 100 °C and 19 times too high at 400. Its activation energy was 54% (0.44 eV) over the slope through those four, which misses the bar of 25%, and the other methods' were 46 to 68% over. The search was widened after the first comparison, in which HSE06 had a factor of 14 and 61%. The four are from one study, by way of a later paper's figure, of films rich in H whose ratio we took to be 1:1:1, and don't lie on one line: deuterium's slope up to 200 °C is 0.89 eV, and H's from 300 °C is 1.29. In crystalline ZnO, where we set no bar as measured slopes disagree, HSE06's diffusivity at 300 °C was about 85 times two measured ones, which traps may lower. Models of films' anneals and transistors' drift that were built on like calculations have missed their tests against measurements.", "cell": {"atoms": "In19 Ga19 Sn19 O95", "side_Å": 12.4, "film's_density_g/cm³": 6.24}, "site": "cell 4, site 60, an O that was chosen at random, apart from its cell's others", "charges": [{"charge": "+1", "start": {"hydrogen_is": "a hydroxyl", "hydrogen": [{"nearest_O_Å": 0.979, "next_O_Å": 1.93, "between_those_O_Å": 2.86, "nearest_O's_metals": "Ga at 1.91 Å (5 O), In at 2.16 Å (5 O)", "Bader_charge_e": 0.6}]}, "search": "15 relaxations at neighbouring places, 34 NEBs and 36 saddles", "hops": [{"hop": "the proton moves to another O", "saddles_on_the_way": 2, "H_moves_Å": [0.85], "film's_change": {"furthest_move": "O by 0.95 Å", "move_over_0.5_Å": "2 O and 1 Sn", "bonds_broken": "1 In–O and 2 Ga–O", "bonds_made": "1 In–O and 1 Sn–O"}, "saddle": {"its_unstable_mode_moves_most": "H", "hydrogen": [{"nearest_O_Å": 1.222, "next_O_Å": 1.27, "between_those_O_Å": 2.49, "nearest_O's_metals": "Ga at 1.96 Å (4 O), Sn at 2.23 Å (6 O), In at 2.31 Å (6 O)", "Bader_charge_e": 0.62}], "atoms_within_3.5_Å_of_the_moving_H_xyz": "H 0.00 0.00 0.00; O 0.79 0.14 -0.92; O -0.65 -0.23 1.07; Ga -0.23 -2.09 1.28; O -0.04 -2.44 -0.57; O 2.10 0.13 1.44; Ga 1.61 -1.63 -1.17; Sn 2.21 1.54 0.05; O 0.87 2.50 1.26; In -0.38 0.42 -2.89; O -2.01 1.18 -1.87; In 0.75 0.97 2.74; Sn -2.42 0.71 1.87; O 1.28 -2.21 2.39", "imaginary_wavenumber_cm⁻¹": 1005}, "end": {"hydrogen_is": "a hydroxyl", "hydrogen": [{"nearest_O_Å": 1.001, "next_O_Å": 1.79, "between_those_O_Å": 2.77, "nearest_O's_metals": "Ga at 2.00 Å (4 O), Sn at 2.32 Å (6 O), In at 2.32 Å (6 O)", "Bader_charge_e": 0.63}]}, "end_over_the_start_eV": {"r²SCAN": 0.27, "HSE06": 0.28, "DD-PBE0": 0.28, "HISS": 0.29, "HSE06, relaxed": 0.28}, "barrier_eV": {"r²SCAN": 0.44, "HSE06": 0.49, "DD-PBE0": 0.51, "HISS": 0.59, "HSE06, relaxed": 0.49}, "barrier's_range_across_methods": {"eV": 0.16, "percent_of_their_mean": 31}, "zero-point_change_eV": -0.13, "rates": {"100 °C": {"prefactor_THz": 260.0, "log10_of_the_rate_per_second": {"r²SCAN": 8.5, "HSE06": 7.8, "DD-PBE0": 7.5, "HISS": 6.4, "HSE06, relaxed": 7.7}, "range_in_decades": 2.1, "H's_rate_over_D's": 3.5}, "250 °C": {"prefactor_THz": 81.0, "log10_of_the_rate_per_second": {"r²SCAN": 9.7, "HSE06": 9.2, "DD-PBE0": 9.0, "HISS": 8.2, "HSE06, relaxed": 9.2}, "range_in_decades": 1.5, "H's_rate_over_D's": 2.6}, "400 °C": {"prefactor_THz": 44.0, "log10_of_the_rate_per_second": {"r²SCAN": 10.4, "HSE06": 10.0, "DD-PBE0": 9.8, "HISS": 9.2, "HSE06, relaxed": 9.9}, "range_in_decades": 1.2, "H's_rate_over_D's": 2.2}}}, {"hop": "the proton moves to another O", "saddles_on_the_way": 2, "H_moves_Å": [1.74], "film's_change": {"furthest_move": "O by 1.04 Å", "move_over_0.5_Å": "4 O, 1 Ga and 1 Sn", "bonds_broken": "1 In–O, 2 Ga–O and 2 Sn–O", "bonds_made": "1 In–O and 2 Sn–O"}, "saddle": {"its_unstable_mode_moves_most": "H", "hydrogen": [{"nearest_O_Å": 1.194, "next_O_Å": 1.3, "between_those_O_Å": 2.49, "nearest_O's_metals": "Ga at 1.90 Å (4 O), Sn at 2.12 Å (6 O)", "Bader_charge_e": 0.63}], "atoms_within_3.5_Å_of_the_moving_H_xyz": "H 0.00 0.00 0.00; O 0.27 -0.27 1.13; O -0.49 0.37 -1.15; O 2.29 0.02 -1.05; Sn -1.35 0.65 2.15; Ga 0.92 -2.05 1.35; O -2.54 -0.38 0.87; O 1.16 -2.50 -0.46; In -2.53 0.14 -1.28; In 0.88 0.22 -2.71; O -1.66 2.49 1.35; O 2.08 2.36 1.35; Sn -0.51 -2.96 -1.69", "imaginary_wavenumber_cm⁻¹": 966}, "end": {"hydrogen_is": "a hydroxyl", "hydrogen": [{"nearest_O_Å": 0.977, "next_O_Å": 2.21, "between_those_O_Å": 3.16, "nearest_O's_metals": "In at 2.09 Å (6 O), In at 2.14 Å (6 O)", "Bader_charge_e": 0.62}]}, "end_over_the_start_eV": {"r²SCAN": 0.37, "HSE06": 0.36, "DD-PBE0": 0.36, "HISS": 0.34, "HSE06, relaxed": 0.36}, "barrier_eV": {"r²SCAN": 0.9, "HSE06": 0.93, "DD-PBE0": 0.95, "HISS": 1.02, "HSE06, relaxed": 0.93}, "barrier's_range_across_methods": {"eV": 0.12, "percent_of_their_mean": 12}, "zero-point_change_eV": -0.14, "rates": {"100 °C": {"prefactor_THz": 880.0, "log10_of_the_rate_per_second": {"r²SCAN": 2.8, "HSE06": 2.4, "DD-PBE0": 2.1, "HISS": 1.2, "HSE06, relaxed": 2.4}, "range_in_decades": 1.6, "H's_rate_over_D's": 5.5}, "250 °C": {"prefactor_THz": 210.0, "log10_of_the_rate_per_second": {"r²SCAN": 5.6, "HSE06": 5.3, "DD-PBE0": 5.2, "HISS": 4.5, "HSE06, relaxed": 5.4}, "range_in_decades": 1.1, "H's_rate_over_D's": 3.2}, "400 °C": {"prefactor_THz": 100.0, "log10_of_the_rate_per_second": {"r²SCAN": 7.2, "HSE06": 7.0, "DD-PBE0": 6.9, "HISS": 6.4, "HSE06, relaxed": 7.1}, "range_in_decades": 0.9, "H's_rate_over_D's": 2.5}}}, {"hop": "the proton moves to another O", "saddles_on_the_way": 2, "H_moves_Å": [1.42], "film's_change": {"furthest_move": "O by 1.15 Å", "move_over_0.5_Å": "4 O, 2 Ga and 1 Sn", "bonds_broken": "1 In–O, 3 Ga–O and 1 Sn–O", "bonds_made": "2 In–O, 2 Ga–O and 1 Sn–O"}, "saddle": {"its_unstable_mode_moves_most": "H", "hydrogen": [{"nearest_O_Å": 1.219, "next_O_Å": 1.26, "between_those_O_Å": 2.34, "nearest_O's_metals": "Ga at 1.89 Å (5 O), Sn at 2.04 Å (5 O)", "Bader_charge_e": 0.62}], "atoms_within_3.5_Å_of_the_moving_H_xyz": "H 0.00 0.00 0.00; O 0.22 -1.05 -0.57; O -0.02 0.53 1.14; Ga 0.61 -1.44 1.24; O 1.89 1.19 -1.40; Sn -0.93 -1.93 -2.01; O -1.08 -2.22 1.61; O -2.88 0.67 0.41; Sn -1.77 1.63 1.82; O -1.14 2.09 -2.15; In 1.39 1.69 2.40; O 2.91 1.08 1.17; O 2.19 -1.29 2.20; O 0.14 -0.78 -3.28; In 0.54 1.31 -3.12", "imaginary_wavenumber_cm⁻¹": 1181}, "end": {"hydrogen_is": "a hydroxyl", "hydrogen": [{"nearest_O_Å": 0.985, "next_O_Å": 1.82, "between_those_O_Å": 2.79, "nearest_O's_metals": "Ga at 1.91 Å (4 O), Sn at 2.10 Å (5 O)", "Bader_charge_e": 0.62}]}, "end_over_the_start_eV": {"r²SCAN": 0.32, "HSE06": 0.23, "DD-PBE0": 0.22, "HISS": 0.14, "HSE06, relaxed": 0.23}, "barrier_eV": {"r²SCAN": 1.03, "HSE06": 0.96, "DD-PBE0": 0.96, "HISS": 0.97, "HSE06, relaxed": 0.94}, "barrier's_range_across_methods": {"eV": 0.09, "percent_of_their_mean": 9}, "zero-point_change_eV": -0.1, "rates": {"100 °C": {"prefactor_THz": 450.0, "log10_of_the_rate_per_second": {"r²SCAN": 0.8, "HSE06": 1.7, "DD-PBE0": 1.7, "HISS": 1.6, "HSE06, relaxed": 2.0}, "range_in_decades": 1.2, "H's_rate_over_D's": 6.7}, "250 °C": {"prefactor_THz": 110.0, "log10_of_the_rate_per_second": {"r²SCAN": 4.1, "HSE06": 4.8, "DD-PBE0": 4.8, "HISS": 4.7, "HSE06, relaxed": 5.0}, "range_in_decades": 0.8, "H's_rate_over_D's": 3.4}, "400 °C": {"prefactor_THz": 55.0, "log10_of_the_rate_per_second": {"r²SCAN": 6.1, "HSE06": 6.6, "DD-PBE0": 6.6, "HISS": 6.5, "HSE06, relaxed": 6.7}, "range_in_decades": 0.7, "H's_rate_over_D's": 2.6}}}]}, {"charge": "−1", "start": {"hydrogen_is": "H on metal", "hydrogen": [{"nearest_O_Å": 2.354, "its_metals": "Sn at 1.75 Å (5 O), In at 2.41 Å (6 O)", "Bader_charge_e": -0.37}]}, "search": "22 relaxations at neighbouring places, 12 NEBs and 18 saddles", "ionising": "It can give electrons to the conduction band, as it becomes a hydroxyl. In r²SCAN the lowest such way found has its top 0.69 eV over the start. That is only an upper bound, and has no rate, since the band lies well over its true edge at this k-point. That way is lower than any hop that was found at this charge, so in r²SCAN it would probably ionise first.", "hops": [{"hop": "H moves among the metals", "saddles_on_the_way": 2, "H_moves_Å": [2.33], "film's_change": {"furthest_move": "O by 0.95 Å", "move_over_0.5_Å": "5 O, 1 In and 2 Sn", "bonds_broken": "3 In–O", "bonds_made": "3 In–O and 1 Sn–O"}, "saddle": {"its_unstable_mode_moves_most": "H", "hydrogen": [{"nearest_O_Å": 2.457, "its_metals": "In at 1.77 Å (4 O)", "Bader_charge_e": -0.36}], "atoms_within_3.5_Å_of_the_moving_H_xyz": "H 0.00 0.00 0.00; In -1.52 0.33 -0.83; O -0.08 1.56 -1.90; O -1.66 -0.40 1.78; O 1.29 0.00 2.15; O -1.56 -1.90 -0.94; Sn -0.45 0.98 2.66; Sn 0.39 -2.60 -1.18; O 2.03 -2.09 0.10; O 1.27 -1.26 -2.37; In 1.83 0.83 -2.28; O 3.06 0.52 -0.54; Ga 1.78 -1.75 1.94; O -0.92 2.76 1.80", "imaginary_wavenumber_cm⁻¹": 160}, "end": {"hydrogen_is": "H on metal", "hydrogen": [{"nearest_O_Å": 2.353, "its_metals": "Sn at 1.72 Å (5 O)", "Bader_charge_e": -0.35}]}, "end_over_the_start_eV": {"r²SCAN": 0.19, "HSE06": 0.23, "DD-PBE0": 0.23, "HISS": 0.2, "HSE06, relaxed": 0.22}, "barrier_eV": {"r²SCAN": 0.88, "HSE06": 1.0, "DD-PBE0": 1.02, "HISS": 1.17, "HSE06, relaxed": 0.99}, "barrier's_range_across_methods": {"eV": 0.28, "percent_of_their_mean": 28}, "zero-point_change_eV": -0.08, "rates": {"100 °C": {"prefactor_THz": 100.0, "log10_of_the_rate_per_second": {"r²SCAN": 2.1, "HSE06": 0.5, "DD-PBE0": 0.2, "HISS": -1.7, "HSE06, relaxed": 0.7}, "range_in_decades": 3.8, "H's_rate_over_D's": 1.3}, "250 °C": {"prefactor_THz": 68.0, "log10_of_the_rate_per_second": {"r²SCAN": 5.3, "HSE06": 4.2, "DD-PBE0": 4.0, "HISS": 2.6, "HSE06, relaxed": 4.3}, "range_in_decades": 2.7, "H's_rate_over_D's": 1.2}, "400 °C": {"prefactor_THz": 57.0, "log10_of_the_rate_per_second": {"r²SCAN": 7.1, "HSE06": 6.3, "DD-PBE0": 6.1, "HISS": 5.0, "HSE06, relaxed": 6.4}, "range_in_decades": 2.1, "H's_rate_over_D's": 1.2}}}, {"hop": "H moves among the metals", "saddles_on_the_way": 1, "H_moves_Å": [2.7], "film's_change": {"furthest_move": "O by 0.44 Å"}, "saddle": {"its_unstable_mode_moves_most": "H", "hydrogen": [{"nearest_O_Å": 2.314, "its_metals": "Sn at 2.13 Å (5 O), Sn at 2.22 Å (5 O)", "Bader_charge_e": -0.41}], "atoms_within_3.5_Å_of_the_moving_H_xyz": "H 0.00 0.00 0.00; Sn -0.50 -0.18 2.06; Sn 0.97 -0.38 -1.97; O 1.36 -0.95 1.61; O -0.89 0.50 -2.24; O -0.92 2.30 0.11; O 1.01 -2.29 -1.14; Ga 2.63 0.28 0.93; O 2.81 -0.04 -0.91; Ga 1.62 -2.47 0.52; O 2.04 2.02 1.01; O -1.75 -2.27 -1.12; O -2.39 0.65 1.94; O -1.55 -1.93 2.01; O 0.00 1.61 2.88; Sn 0.31 3.07 1.54; Sn -2.55 -0.71 -2.22; Sn -2.94 1.81 0.40", "imaginary_wavenumber_cm⁻¹": 611}, "end": {"hydrogen_is": "H on metal", "hydrogen": [{"nearest_O_Å": 2.375, "its_metals": "Sn at 1.72 Å (5 O)", "Bader_charge_e": -0.36}]}, "end_over_the_start_eV": {"r²SCAN": 0.49, "HSE06": 0.5, "DD-PBE0": 0.5, "HISS": 0.48, "HSE06, relaxed": 0.51}, "barrier_eV": {"r²SCAN": 1.02, "HSE06": 1.08, "DD-PBE0": 1.09, "HISS": 1.16, "HSE06, relaxed": 1.08}, "barrier's_range_across_methods": {"eV": 0.14, "percent_of_their_mean": 13}, "zero-point_change_eV": -0.06, "rates": {"100 °C": {"prefactor_THz": 8.2, "log10_of_the_rate_per_second": {"r²SCAN": -0.8, "HSE06": -1.6, "DD-PBE0": -1.8, "HISS": -2.7, "HSE06, relaxed": -1.6}, "range_in_decades": 1.9, "H's_rate_over_D's": 2.4}, "250 °C": {"prefactor_THz": 4.7, "log10_of_the_rate_per_second": {"r²SCAN": 2.9, "HSE06": 2.3, "DD-PBE0": 2.2, "HISS": 1.5, "HSE06, relaxed": 2.3}, "range_in_decades": 1.3, "H's_rate_over_D's": 1.8}, "400 °C": {"prefactor_THz": 3.6, "log10_of_the_rate_per_second": {"r²SCAN": 4.9, "HSE06": 4.5, "DD-PBE0": 4.4, "HISS": 3.9, "HSE06, relaxed": 4.5}, "range_in_decades": 1.0, "H's_rate_over_D's": 1.6}}}]}], "note_on_the_runs": "A run of rough relaxations has up to four, with the time of all and the steps of the longest.", "run_times": ["rough r²SCAN relaxations of a search, in our DFT code, 10 runs (153 atoms): 199 to 1,536 s each on 4 vCPUs (AMD EPYC, Intel Xeon).", "rough r²SCAN bands, with their saddles and descents, in our DFT code, 46 runs (153 atoms): 223 to 4,549 s each on 4 vCPUs (AMD EPYC, Intel Xeon).", "r²SCAN saddle search and single point, in our DFT code, 6 runs (153 atoms): 155 to 257 s each on 8 vCPUs (AMD EPYC).", "single points in HSE06, DD-PBE0, HISS, with the search for lower states, in our DFT code, 10 runs (153 atoms): 567 to 1,283 s each on 16 vCPUs (AMD EPYC, Intel Xeon).", "HSE06 saddle search and single point, in our DFT code, 5 runs (153 atoms): 605 to 1,083 s each on 16 vCPUs (AMD EPYC, Intel Xeon).", "r²SCAN relaxation and single point, in our DFT code, 5 runs (153 atoms): 123 to 498 s each on 8 vCPUs (AMD EPYC, Intel Xeon).", "HSE06 relaxation and single point, in our DFT code, 5 runs (153 atoms): 432 to 852 s each on 16 vCPUs (Intel Xeon).", "the whole cell's rough r²SCAN force constants, by finite differences, in our DFT code, 7 runs (153 atoms): 158 to 186 s each on one H100."]}